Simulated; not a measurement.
{"formula": "MnVS4", "space_group": "P2/m", "property": "Bader charges", "method": {"name": "r²SCAN+rVV10, with Bader's analysis of the density", "program": "our DFT code", "known_error": "In our tests on over 100 crystals, our DFT code's and VASP's mean charges of an element differed by 0.01 e in the median, and by about 0.3 e at most, in perchlorates, where our DFT code's match a calculation with all the electrons."}, "notes": ["A Bader charge is not an oxidation state: in a salt it's usually smaller, and in an alloy it also counts how the atoms share the space.", "Our own script averages the atoms' charges, and gives any maximum of the density on a bond between two like atoms of a non-metal or metalloid to those atoms.", "Electrons between the atoms, as in an electride, count as an atom's unless the density has a maximum there.", "The remaining notes are on the crystal's structure and ground state.", "Without a U, r²SCAN+rVV10 can turn an insulating sulfide or selenide with moments into a metal, as r²SCAN did GaV₄S₈ in our tests, though most such metals had no gap in HSE06 either.", "r²SCAN+rVV10 can give a metal moments that are too large, or that the real one lacks, and can choose the wrong order."], "caution": "The crystal's structure or ground state is in some doubt; see the notes after the results.", "structure": {"cell": {"a": 5.841, "b": 3.302, "c": 5.586, "beta": 89.76}, "sites": [["Mn", "1a", 0, 0, 0], ["V", "1e", 0.5, 0.5, 0], ["S", "2m", 0.3303, 0, 0.7558], ["S", "2n", 0.164, 0.5, 0.2398]], "relaxed_in": "r²SCAN+rVV10", "starting_structure": "a calculated one from the Alexandria database"}, "values": {"mean_charges_e": {"Mn": 1.31, "V": 1.6, "S": -0.73}, "mean_basin_volumes_Å3": {"Mn": 8.9, "V": 8.8, "S": 22.5}}, "ground_state": {"method": "r²SCAN+rVV10", "program": "our DFT code", "energy_above_hull_meV_per_atom": 32, "magnetic_order": "ferromagnetic", "kind_of_order_is_decided_in_this_method": false}, "notes_on_the_results": {"notes": ["The remaining notes are on the crystal's structure and ground state.", "The crystal's relaxation moved far from the starting structure.", "The magnetic order is undecided, since the lowest states are too close to rank with confidence."]}, "run_times": {"this_property": ["Our DFT code, r²SCAN+rVV10 single point with Bader charges (6 atoms, 792 k-points, spin-polarised): 32 s on 16 vCPUs (Intel Xeon)."]}}